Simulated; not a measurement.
{"title": "Sb(CH₃)₃(g) → Sb(CH₃)₂* + CH₃*, at two atoms of one trimer (bare As and bare As) on InAs(111)B-2×2", "sort": "dissociative adsorption", "process": "epitaxy on InAs from the vapour, or its doping, pretreatment or contamination", "equation": "Sb(CH₃)₃(g) → Sb(CH₃)₂* + CH₃*", "surface": "InAs(111)B-2×2: one As trimer and one rest atom in each 2×2 unit. It is clean. The site is two atoms of one trimer (As and As), which are bare. In the equation, * marks a group on the surface.", "molecules": ["trimethylantimony"], "series": [{"series": "dissociative adsorption, as the reaction changes (crystal: InAs; face: (111)B-2×2; cover of the other sites: none; at two atoms of one trimer (bare As and bare As))", "what_changes": "the reaction", "here": "Sb(CH₃)₃(g) → Sb(CH₃)₂* + CH₃*"}, {"series": "dissociative adsorption, as the crystal changes (reaction: Sb(CH₃)₃(g) → Sb(CH₃)₂* + CH₃*; face: (111)B-2×2; cover of the other sites: none; at two atoms of one trimer (bare As and bare As))", "what_changes": "the crystal", "here": "InAs"}, {"series": "dissociative adsorption, as the face changes (reaction: Sb(CH₃)₃(g) → Sb(CH₃)₂* + CH₃*; crystal: InAs; cover of the other sites: none)", "what_changes": "the face", "here": "(111)B-2×2, at two atoms of one trimer (bare As and bare As)"}], "method": {"slab": "The slab has 6 atomic layers, and was built at the bulk's r²SCAN+rVV10 lattice constants. Its lowest two layers are held, as is the underside's ending of H on three dangling bonds in four and AsH₃ on the fourth. The top's reconstruction and cover were chosen, and weren't tested against others. For this record DFT relaxed all but the 45 held atoms of the slab's 102 (In₃₆As₄₈H₁₈), in a periodic cell of 14.90 by 14.90 Å at 60° (1.92 nm²) that is 30 Å high.", "dft": "Plane-wave PAW DFT in our DFT code, with a cutoff of 510 eV (around which the plane waves fade out), a 2×2 mesh of k-points shifted from Γ by 0.5 and 0.5 of a step, Gaussian smearing of 0.02 eV and a dipole correction. Each gas is one molecule in a box, at the same cutoff. Structures were converged on r²SCAN+rVV10's own forces, to 0.03 eV/Å unless a doubt says otherwise, by our optimiser, in which a learned potential only chooses the next point. Each energy is then a single point with a search for lower electronic states, magnetic ones included. The values in HSE06-D3(BJ), rev-vdW-DF2 and RPBE are such single points on r²SCAN+rVV10's structures, and not those methods' own minima or saddles. RPBE has no dispersion term, so can put a state that dispersion binds, as it does a large adsorbed molecule, far too high.", "search": "Paths were searched with the potential PET-MAD (PET-MAD-S 1.6, learned from r²SCAN without spin), with D3(BJ) added. From 2 choices of reacting atoms it relaxed 112 poses with the bonds half made, tried to climb from 22 of them to saddles, and drove the bonds from 10 other starts, and found 8 paths, repeats included. 2 of the lowest paths were then tried in DFT. The record gives one that runs downhill from the gas if there is one, and otherwise the lowest, preferring those without side reactions. Each saddle has a negative curvature in DFT, and was followed down on both sides. A lower path, or another reaction altogether, may exist. Any barrier between the gas and the path's start wasn't searched for in DFT.", "zero_point_terms": "They are harmonic, from the vibrations of 18 atoms at and around the reacting bonds, with all the others held. Each is for r²SCAN+rVV10's own states, and needn't suit a method whose value is between others.", "warnings": "The optimiser's points go through the program's interface for dynamics, which can warn of a trajectory's energy whenever the search jumps to an unrelated structure. A real change of electronic state at a given structure shows against its single point, and is then listed as a doubt."}, "known_errors": ["This sort of step missed our check against measurements. Against 3 measured activation energies of hydrides' and HCl's sticking on Si(001) and Ge(001), with zero-point terms added and the lowest of our mechanisms for each, r²SCAN+rVV10 was off by 0.33 eV on average (98% of their mean size), and too low in each. On the same structures the error was 0.26 eV (77%) in HSE06-D3(BJ), 0.21 eV (62%) in rev-vdW-DF2, 0.19 eV (57%) in RPBE. An apparent activation energy of sticking is only a rough measure of the saddle's energy from the gas.", "In 94 random steps of this kind, a second search with two to four times the tries found a path more than 0.1 eV lower, or one with no barrier, in 6, where barriers averaged 1.0 eV. Six slower ones hadn't ended, and neither search can find a mechanism that wasn't among its routes.", "On our structures, mostly of non-metals, VASP's single points repeated 133 of r²SCAN+rVV10's barriers to 0.008 eV on average (1% of their mean size), and 159 reaction energies to 0.012 eV (1%). A finer k-mesh moved such values by under 0.01 eV on average (under 1%), and by 0.17 eV at most.", "Energies are electronic ones, extrapolated to no smearing, with no zero-point, thermal or entropy terms and no spin–orbit coupling. They hold for this slab and coverage, and the slab's size wasn't varied for this case."], "doubts": ["Some of these results are doubtful; see the notes after them."], "reacting_bonds": {"site_and_mechanism": "Sb(CH₃)₂ goes to a surface As atom and CH₃ to the other", "bonds_to_form": ["Sb103–As98", "C104–As97"], "bonds_to_break": ["Sb103–C104"], "bonds_free_to_break_or_stay": ["As97–As98"]}, "outcome": "One saddle was found on the path.", "values": [{"quantity": "barrier", "definition": "The energy of the saddle less that of the adsorbed complex. The path itself starts 0.18 eV above the latter, and no barrier between those two was calculated.", "eV": {"r²SCAN+rVV10": 2.43, "HSE06-D3(BJ)": 2.62, "rev-vdW-DF2": 2.51, "RPBE": 2.51}, "agreement": "The slab's 3 methods with dispersion span 0.19 eV, or 8% of r²SCAN+rVV10's value.", "zero_point_term_to_add_eV": {"r²SCAN+rVV10": -0.14}}, {"quantity": "saddle's energy from the gas", "definition": "The energy of the saddle less that of the reactants apart. It's negative where the saddle lies below the gas's level.", "eV": {"r²SCAN+rVV10": 1.85, "HSE06-D3(BJ)": 1.75, "rev-vdW-DF2": 2.0, "RPBE": 2.76}, "agreement": "The slab's 3 methods with dispersion agree on the sign, and span 0.25 eV, or 14% of r²SCAN+rVV10's value. RPBE, without dispersion, has the same sign as r²SCAN+rVV10.", "zero_point_term_to_add_eV": {"r²SCAN+rVV10": -0.12}}, {"quantity": "reverse barrier, with further reactions", "definition": "The energy of the saddle less that of the path's end. It isn't that of the equation as written, since other bonds have changed too (in the path's end, As97–As99 parted).", "eV": {"r²SCAN+rVV10": 1.75, "HSE06-D3(BJ)": 1.97, "rev-vdW-DF2": 1.81, "RPBE": 1.59}, "agreement": "The slab's 3 methods with dispersion span 0.22 eV, or 13% of r²SCAN+rVV10's value.", "zero_point_term_to_add_eV": {"r²SCAN+rVV10": -0.16}}, {"quantity": "largest rise", "definition": "Each method's own largest rise from one state to a later one, between the reactants and the products, among the states that it calculated. In r²SCAN+rVV10 it's from the adsorbed complex to the saddle.", "eV": {"r²SCAN+rVV10": 2.43, "HSE06-D3(BJ)": 2.62, "rev-vdW-DF2": 2.51, "RPBE": 2.76}, "agreement": "The slab's 3 methods with dispersion span 0.19 eV, or 8% of r²SCAN+rVV10's value.", "zero_point_term_to_add_eV": {"r²SCAN+rVV10": -0.14}}, {"quantity": "adsorption energy", "definition": "The energy of the adsorbed complex less that of the reactants apart. It's negative where the gas binds, before it reacts. Only places near the reacting sites were searched.", "eV": {"r²SCAN+rVV10": -0.58, "HSE06-D3(BJ)": -0.86, "rev-vdW-DF2": -0.51, "RPBE": 0.25}, "agreement": "The slab's 3 methods with dispersion agree on the sign, and span 0.35 eV, or 60% of r²SCAN+rVV10's value. RPBE, without dispersion, has the opposite sign to r²SCAN+rVV10.", "zero_point_term_to_add_eV": {"r²SCAN+rVV10": 0.03}}, {"quantity": "reaction energy, with further reactions", "definition": "The energy of the path's end less that of the reactants apart. It's negative where the step releases energy. The product is the minimum in which this path ends, and may not be the lowest. It isn't that of the equation as written, since other bonds have changed too (in the path's end, As97–As99 parted).", "eV": {"r²SCAN+rVV10": 0.1, "HSE06-D3(BJ)": -0.21, "rev-vdW-DF2": 0.19, "RPBE": 1.17}, "agreement": "The slab's 3 methods with dispersion disagree on the sign, and span 0.40 eV. RPBE, without dispersion, has the same sign as r²SCAN+rVV10.", "zero_point_term_to_add_eV": {"r²SCAN+rVV10": 0.04}}, {"quantity": "reaction energy to the lowest product found", "definition": "The same equation's energy, to the lowest product of a separate search over sites and conformers, which a learned potential proposed and DFT relaxed. No path to that product was calculated. This case's series take this value. Its route or site, before it relaxed: Sb(CH₃)₂ goes to a surface As atom and CH₃ to the other. In it As97 is bonded to C104, As4 and As99; As98 is bonded to As6, As99 and Sb103; Sb103 is bonded to C112, C108 and As98; C104 is bonded to H107, H106, H105 and As97.", "eV": {"r²SCAN+rVV10": -0.73, "HSE06-D3(BJ)": -1.08, "rev-vdW-DF2": -0.62, "RPBE": 0.28}, "agreement": "The slab's 3 methods with dispersion agree on the sign, and span 0.46 eV, or 63% of r²SCAN+rVV10's value. RPBE, without dispersion, has the opposite sign to r²SCAN+rVV10."}], "rate_constants": {"about": "log₁₀ of rates in s⁻¹ over one saddle at one site, by harmonic transition-state theory. Each takes its method's energies, and r²SCAN+rVV10's quantum vibrations of the atoms that the zero-point terms cover, with those under 50 cm⁻¹ raised to that. The spread is that of the methods with dispersion. It isn't the whole error, since tunnelling, other paths, anharmonic motion and the other atoms' entropy are left out. None is given where a barrier is too low for the theory, or from a molecule that the method binds by under 3kT. They haven't been checked against measurements, and aren't rates of growth or etching.", "tables": [{"of": "From the gas over the saddle. It's for a free site and an ideal gas at 1 Torr, and holds while adsorbed molecules mostly desorb again. None is given where they would mostly fill the site.", "rates": [{"celsius": 400, "log10_per_second": {"r²SCAN+rVV10": -10.4, "HSE06-D3(BJ)": -9.6, "rev-vdW-DF2": -11.5, "RPBE": -17.2}, "spread_in_decades": 1.9}, {"celsius": 550, "log10_per_second": {"r²SCAN+rVV10": -7.7, "HSE06-D3(BJ)": -7.1, "rev-vdW-DF2": -8.6, "RPBE": -13.3}, "spread_in_decades": 1.5}, {"celsius": 700, "log10_per_second": {"r²SCAN+rVV10": -5.9, "HSE06-D3(BJ)": -5.4, "rev-vdW-DF2": -6.6, "RPBE": -10.6}, "spread_in_decades": 1.2}]}, {"of": "From the adsorbed complex over the saddle. The molecule can desorb instead, so this doesn't rank gases by how readily they react.", "rates": [{"celsius": 400, "log10_per_second": {"r²SCAN+rVV10": -2.8, "HSE06-D3(BJ)": -4.2, "rev-vdW-DF2": -3.4, "RPBE": null}, "spread_in_decades": 1.4}, {"celsius": 550, "log10_per_second": {"r²SCAN+rVV10": 0.5, "HSE06-D3(BJ)": -0.7, "rev-vdW-DF2": 0.0, "RPBE": null}, "spread_in_decades": 1.2}, {"celsius": 700, "log10_per_second": {"r²SCAN+rVV10": 2.7, "HSE06-D3(BJ)": 1.8, "rev-vdW-DF2": 2.3, "RPBE": null}, "spread_in_decades": 0.9}]}]}, "states": {"about": "All of these are r²SCAN+rVV10's, unless a key names another method. An atom's number is its place in the cell, and a bonded neighbour is any atom within about 1.3 times the sum of the covalent radii, which at a saddle can be a mere contact. Energies count from the surface before the step, with any arriving gas far away. An imaginary wavenumber is from DFT's curvature along a direction that the optimiser's model gave, so its size is a lower limit. Bader's charges are left out where their basins were doubtful, and on a slab with covalent bonds between like atoms, where their signs can mislead. Löwdin's are on another scale, and are too positive by the electrons that their orbitals miss, as their mean shows. Atoms' moments are Hirshfeld's. A slab's gap and edges are those of the whole thin slab at its k-points, surface states and underside included, so they aren't the material's own. Those points omit Γ, so they can overstate even the slab's gap, and serve only to compare states. Where a molecule has no bound empty level, its LUMO is a state of its box. The dipole is the whole cell's, and is positive where its positive end is on top.", "in_order": [{"state": "the surface before the step", "is": "a minimum", "lengths_Å": {"As97–As98": 2.49}, "bonded_neighbours_Å": {"As97": "As4 2.45, As98 2.49, As99 2.50", "As98": "As6 2.45, As99 2.49, As97 2.49"}, "loewdin_charges_e": {"As97": 0.08, "As98": 0.08, "mean of all atoms": 0.03}, "gap_eV": {"r²SCAN+rVV10": 1.37, "HSE06-D3(BJ)": 1.68}, "band_edges_from_the_vacuum_eV": {"r²SCAN+rVV10": {"highest_filled": -5.44, "lowest_empty": -4.07}, "HSE06-D3(BJ)": {"highest_filled": -5.61, "lowest_empty": -3.93}}, "dipole_e_Å": -1.62}, {"state": "the arriving gas", "is": "a molecule of SbC₃H₉", "lengths_Å": {"Sb103–C104": 2.16}, "bonded_neighbours_Å": {"Sb103": "C112 2.16, C108 2.16, C104 2.16", "C104": "H107 1.09, H105 1.09, H106 1.09, Sb103 2.16"}, "loewdin_charges_e": {"Sb103": 0.75, "C104": -0.71, "mean of all atoms": 0.03}, "homo_lumo_gap_eV": {"r²SCAN+rVV10": 5.38, "HSE06-D3(BJ)": 5.57}}, {"state": "the adsorbed complex", "is": "a minimum off the path, the lowest that was found with the gas whole, which may lie at another site", "energy_eV": -0.58, "lengths_Å": {"Sb103–C104": 2.16, "Sb103–As102": 3.77, "Sb103–As97": 3.78}, "bonded_neighbours_Å": {"As97": "As4 2.44, As98 2.49, As99 2.50", "As102": "As12 2.44, As101 2.49, As100 2.50", "Sb103": "C104 2.16, C112 2.16, C108 2.16", "C104": "H106 1.09, H105 1.09, H107 1.09, Sb103 2.16"}, "loewdin_charges_e": {"As97": 0.06, "As102": 0.06, "Sb103": 0.73, "C104": -0.7, "mean of all atoms": 0.03}, "gap_eV": {"r²SCAN+rVV10": 1.37, "HSE06-D3(BJ)": 1.68}, "dipole_e_Å": -1.49}, {"state": "the path's start", "is": "a minimum", "energy_eV": -0.4, "lengths_Å": {"Sb103–As98": 3.96, "C104–As97": 3.91, "Sb103–C104": 2.17, "As97–As98": 2.5}}, {"state": "the saddle", "is": "a saddle", "energy_eV": 1.85, "lengths_Å": {"Sb103–As98": 3.84, "C104–As97": 2.9, "Sb103–C104": 3.7, "As97–As98": 2.49}, "angles_deg": {"C104–Sb103–As98": 79, "As97–As98–Sb103": 74, "Sb103–C104–As97": 73, "As98–As97–C104": 126}, "imaginary_wavenumber_per_cm": 69, "bonded_neighbours_Å": {"As97": "As4 2.45, As98 2.49, As99 2.54", "As98": "As6 2.45, As99 2.49, As97 2.49", "Sb103": "C112 2.17, C108 2.17", "C104": "H107 1.08, H106 1.08, H105 1.08"}, "loewdin_charges_e": {"As97": 0.12, "As98": 0.07, "Sb103": 0.49, "C104": -0.48, "mean of all atoms": 0.03}, "moments_muB": {"cell": 0.0, "Sb103": 0.78, "C104": -0.63}, "gap_eV": {"r²SCAN+rVV10": 0.82, "HSE06-D3(BJ)": 1.19}, "dipole_e_Å": -1.53}, {"state": "the path's end", "is": "a minimum", "energy_eV": 0.1, "lengths_Å": {"Sb103–As98": 2.64, "C104–As97": 1.98, "Sb103–C104": 4.13, "As97–As98": 2.5}, "bonded_neighbours_Å": {"As97": "C104 1.98, As4 2.44, As98 2.50", "As98": "As99 2.36, As97 2.50, As6 2.53, Sb103 2.64", "Sb103": "C112 2.16, C108 2.16, As98 2.64", "C104": "H106 1.09, H107 1.09, H105 1.09, As97 1.98"}, "loewdin_charges_e": {"As97": 0.31, "As98": 0.2, "Sb103": 0.66, "C104": -0.63, "mean of all atoms": 0.03}, "gap_eV": {"r²SCAN+rVV10": 0.68, "HSE06-D3(BJ)": 0.99}, "dipole_e_Å": -1.16, "other_bonds_since_the_reactants": "As97–As99 parted"}]}, "structures": {"about": "Positions in Å of the reacting groups and the atoms that hold them, with the vacuum along +z. The slab is periodic in its plane, so two bonded atoms may be printed a cell apart. The minima and saddles are r²SCAN+rVV10's.", "the path's start": "As4 8.76 2.26 16.89; As6 12.28 4.30 16.90; As97 9.20 3.07 19.17; As98 11.37 4.32 19.17; As99 9.21 5.57 19.15; Sb103 11.50 1.58 22.03; C104 10.60 -0.09 20.98; H105 10.24 0.22 20.00; H106 11.35 -0.88 20.85; H107 9.77 -0.47 21.57; C108 12.23 0.34 23.64; H109 12.92 0.90 24.26; H110 11.39 0.01 24.26; H111 12.74 -0.53 23.23; C112 13.39 1.51 20.97; H113 13.71 0.48 20.85; H114 13.30 1.98 19.99; H115 14.14 2.06 21.55", "the saddle": "As4 8.75 2.26 16.86; As6 12.28 4.29 16.92; As97 9.17 3.00 19.15; As98 11.32 4.26 19.18; As99 9.19 5.54 19.16; Sb103 11.68 1.49 21.81; C104 8.80 0.21 19.87; H105 7.96 0.21 19.20; H106 9.79 -0.04 19.50; H107 8.63 0.24 20.94; C108 11.79 -0.66 21.56; H109 12.61 -1.05 22.17; H110 10.86 -1.14 21.86; H111 12.00 -0.89 20.51; C112 13.67 1.78 21.01; H113 13.69 1.37 19.99; H114 13.93 2.84 20.98; H115 14.40 1.24 21.62", "the path's end": "As4 8.73 2.14 16.86; As6 12.30 4.24 17.05; As97 8.95 2.78 19.20; As98 10.82 4.43 19.10; As99 9.68 6.48 19.22; Sb103 12.23 4.25 21.33; C104 9.82 1.18 19.97; H105 9.11 0.35 19.87; H106 10.75 0.91 19.46; H107 10.01 1.37 21.02; C108 13.60 2.80 20.49; H109 14.43 2.68 21.18; H110 13.11 1.83 20.35; H111 13.96 3.17 19.53; C112 13.42 5.95 20.74; H113 13.87 5.74 19.77; H114 12.79 6.83 20.67; H115 14.20 6.11 21.48"}, "notes_on_the_results": {"doubts": ["By the path's end, As97–As99 parted too. The equation doesn't show that, and the energies include it."]}, "run_times": ["relaxations with the learned potential PET-MAD and D3(BJ) (102 atoms): 26 s on 8 vCPUs (AMD EPYC).", "search for the step's paths with the learned potential PET-MAD and D3(BJ) (115 atoms): 2,197 s on 16 vCPUs (Intel Xeon).", "r²SCAN+rVV10 relaxation in our DFT code, with the learned potential PET-MAD choosing the steps, 7 runs (102 to 115 atoms): 94 to 548 s each on 16 vCPUs (AMD EPYC, Intel Xeon).", "r²SCAN+rVV10 single point in our DFT code, with a search for lower electronic states, 10 runs (102 to 115 atoms): 210 to 1,477 s each on 16 vCPUs (AMD EPYC, AMD EPYC 9755, Intel Xeon, Intel Xeon 6975P-C, Intel Xeon Platinum 8488C).", "r²SCAN+rVV10 relaxation of a molecule in our DFT code, with the learned potential PET-MAD choosing the steps (13 atoms): 42 s on 8 vCPUs (AMD EPYC).", "r²SCAN+rVV10 single point of a molecule in our DFT code, with a search for lower electronic states (13 atoms): 45 s on 8 vCPUs (AMD EPYC).", "r²SCAN+rVV10 search for saddles and their ends in our DFT code, with the learned potential PET-MAD choosing the steps (115 atoms): 7,967 s on 16 vCPUs (Intel Xeon).", "r²SCAN+rVV10 search for saddles and their ends in our DFT code, with the learned potential PET-MAD choosing the steps (115 atoms): 7,799 s on 32 vCPUs (Intel Xeon).", "r²SCAN+rVV10 single point in our DFT code, with a search for lower electronic states, 3 runs (115 atoms): 367 to 478 s each on 32 vCPUs (Intel Xeon).", "rev-vdW-DF2 single point of a molecule in our DFT code, with a search for lower electronic states (13 atoms): 38 s on 8 vCPUs (Intel Xeon).", "RPBE single point of a molecule in our DFT code, with a search for lower electronic states (13 atoms): 15 s on 8 vCPUs (Intel Xeon).", "HSE06-D3(BJ) single point of a molecule in our DFT code, with a search for lower electronic states (13 atoms): 32 s on 8 vCPUs (Intel Xeon).", "rev-vdW-DF2 single point in our DFT code, with a search for lower electronic states, 2 runs (102 to 115 atoms): 129 to 349 s each on 16 vCPUs (AMD EPYC, AMD EPYC 9755).", "RPBE single point in our DFT code, with a search for lower electronic states, 2 runs (102 to 115 atoms): 130 to 289 s each on 16 vCPUs (AMD EPYC, AMD EPYC 9755).", "HSE06-D3(BJ) single point in our DFT code, with a search for lower electronic states (102 atoms): 40 s on one H200.", "rev-vdW-DF2 single points on 3 structures in our DFT code, with a search for lower electronic states (115 atoms): 796 s on 32 vCPUs (Intel Xeon).", "RPBE single points on 3 structures in our DFT code, with a search for lower electronic states (115 atoms): 558 s on 32 vCPUs (Intel Xeon).", "HSE06-D3(BJ) single points on 3 structures in our DFT code, with a search for lower electronic states (115 atoms): 125 s on one H100.", "r²SCAN+rVV10 force constants by finite differences in our DFT code, 3 runs (102 to 115 atoms): 700 to 9,954 s each on 16 vCPUs (AMD EPYC, Intel Xeon).", "r²SCAN+rVV10 force constants by finite differences in our DFT code (13 atoms): 447 s on 8 vCPUs (AMD EPYC 9755).", "r²SCAN+rVV10 force constants by finite differences in our DFT code (115 atoms): 12,812 s on 32 vCPUs (Intel Xeon).", "search for the lowest product with the learned potential PET-MAD and D3(BJ) (115 atoms): 511 s on 16 vCPUs (AMD EPYC).", "HSE06-D3(BJ) single point in our DFT code, with a search for lower electronic states (115 atoms): 43 s on one H100.", "ωB97M-V single point in our DFT code, with a search for lower electronic states (115 atoms): 149 s on one H100."]}